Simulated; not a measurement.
{"formula": "RbPbCl3", "space_group": "Pm-3m", "property": "phonon spectrum", "method": {"name": "harmonic phonons by finite displacements in r²SCAN+rVV10", "program": "Our DFT code for the forces and phonopy 4.13 for the interpolation, with our own scripts for the force constants and sums", "known_error": "In our tests of r²SCAN, 11 of 136 crystals with a measured structure had an imaginary mode, and in 7 crystals whose lowest mode was at 20i to 73i cm⁻¹, VASP's lay within 9 cm⁻¹ of it."}, "notes": ["The force constants are from frozen waves at 10 distinct wavevectors, on a superlattice that is at least 22 Å across.", "The LO–TO splitting is from Born charges and ε∞ found by perturbation theory in our DFT code with r²SCAN.", "The optical frequencies at Γ are without the shift of the longitudinal modes.", "The zone's boundary is listed only where a wave doubles the cell.", "The dispersion's lines are in the reciprocal axes of the conventional cell, and run from Γ up to the wave that doubles the primitive cell. A point with * is interpolated, which is least sure for the lowest branches, and can make a real mode imaginary. At ζ = 0 the longitudinal modes have their shift for that direction.", "A negative frequency is an imaginary one.", "The vibrations are calculated without spin–orbit coupling, which can shift them with such heavy atoms.", "The remaining notes are on the crystal's structure and ground state.", "Without spin–orbit coupling, the gap in r²SCAN+rVV10 of a halide of Tl or Pb is typically about 10% too narrow.", "With spin–orbit coupling a gap in r²SCAN+rVV10 is usually too narrow, so it needn't be nearer the real one than the gap without."], "caution": "Some of these results are doubtful; see the notes after them.", "values": {"has_imaginary_modes": true, "most_imaginary_frequency_cm-1": -63, "most_imaginary_at": "R", "highest_frequency_cm-1": 278, "optical_frequencies_at_gamma_cm-1": [-40, -40, -40, -21, -21, -21, 51, 51, 51, 148, 148, 148], "highest_longitudinal_frequency_at_gamma_cm-1": 248, "frequencies_at_zone_boundary_cm-1": {"R": [-63, -63, -63, -31, -31, -31, 85, 85, 85, 102, 102, 102, 236, 236, 278], "M": [-63, -40, -40, -17, 30, 30, 34, 47, 47, 86, 108, 108, 148, 236, 272], "X": [-32, -32, -20, -20, 17, 39, 39, 40, 40, 43, 44, 113, 148, 148, 264]}, "dispersion_cm-1": {"(ζ, 0, 0)": {"ζ = 0": [-40, -40, -21, -21, -21, -19, 0, 0, 0, 51, 51, 53, 148, 148, 248], "ζ = 1/8*": [-39, -39, -19, -19, -18, 9, 9, 9, 26, 50, 50, 65, 148, 148, 251], "ζ = 1/4": [-36, -36, -17, -17, -8, 21, 21, 31, 36, 48, 48, 90, 148, 148, 257], "ζ = 3/8*": [-33, -33, -19, -19, 14, 32, 32, 41, 42, 45, 45, 107, 148, 148, 262], "ζ = 1/2": [-32, -32, -20, -20, 17, 39, 39, 40, 40, 43, 44, 113, 148, 148, 264]}, "(ζ, ζ, 0)": {"ζ = 0": [-40, -40, -21, -21, -21, -19, 0, 0, 0, 51, 51, 53, 148, 148, 248], "ζ = 1/8*": [-40, -38, -26, -15, -9, 11, 17, 24, 33, 50, 60, 67, 148, 166, 248], "ζ = 1/4": [-48, -35, -33, -20, 16, 20, 34, 37, 46, 60, 82, 91, 148, 207, 261], "ζ = 3/8*": [-59, -40, -35, -24, 26, 27, 39, 44, 44, 79, 100, 103, 148, 231, 272], "ζ = 1/2": [-63, -40, -40, -17, 30, 30, 34, 47, 47, 86, 108, 108, 148, 236, 272]}, "(ζ, ζ, ζ)": {"ζ = 0": [-40, -40, -21, -21, -21, -19, 0, 0, 0, 51, 51, 53, 148, 148, 248], "ζ = 1/8*": [-40, -40, -30, -14, -14, 18, 32, 32, 33, 60, 60, 69, 167, 167, 246], "ζ = 1/4": [-46, -46, -46, -26, -26, 3, 59, 60, 60, 80, 80, 92, 207, 207, 265], "ζ = 3/8*": [-59, -58, -58, -31, -31, -26, 78, 79, 79, 96, 96, 100, 230, 230, 277], "ζ = 1/2": [-63, -63, -63, -31, -31, -31, 85, 85, 85, 102, 102, 102, 236, 236, 278]}}, "density_of_states": {"bin_width_cm-1": 20, "percent_of_modes": [3, 8, 12, 11, 7, 5, 0, 3, 3, 2, 2, 3, 1, 6], "percent_imaginary": 33.8}, "mean_frequency_cm-1": null, "zero_point_energy_meV_per_atom": null, "vibrational_entropy_J_per_K_mol_atoms": null, "isochoric_heat_capacity_J_per_K_mol_atoms": null}, "structure": {"cell": {"a": 5.612}, "sites": [["Rb", "1a", 0, 0, 0], ["Pb", "1b", 0.5, 0.5, 0.5], ["Cl", "3c", 0, 0.5, 0.5]], "relaxed_in": "r²SCAN+rVV10", "starting_structure": "a calculated one from the Materials Cloud three-dimensional crystals database, as copied in the data set Massive Atomic Diversity"}, "ground_state": {"method": "r²SCAN+rVV10", "program": "our DFT code", "energy_above_hull_meV_per_atom": 91, "magnetic_order": "none"}, "notes_on_the_results": {"notes": ["There are imaginary modes at 10 of the 10 wavevectors that were calculated. The lowest calculated mode is 63i cm⁻¹ at R. It has 100% of its kinetic energy on Cl. Cl moves furthest. So the crystal would distort at 0 K, unless zero-point motion prevents it. Heat can make such a structure stable, which harmonic phonons can't show.", "The sums over the modes don't count as values, since they need every mode to be real. With every imaginary mode, which is 33.8% of all, taken as a real one of the same size, the sums over the zone give a mean frequency of 83 cm⁻¹, a zero-point energy of 15.4 meV per atom, and at 298 K an entropy of 56.9 and a heat capacity of 24.4 J/(K·mol of atoms). The lowest gap in the spectrum runs from 113 to 148 cm⁻¹.", "The remaining notes are on the crystal's structure and ground state.", "Another structure of this formula, one built by analogy with a form of RbPbI₃, in space group Pnma, lies 72 meV per atom below the crystal."]}, "run_times": {"this_property": ["Our DFT code, r²SCAN+rVV10 single point, 5 runs (5 atoms, 128 k-points): 8 to 15 s each on 4 vCPUs (AMD EPYC), summing to 66 s.", "Our DFT code, r²SCAN+rVV10 single point, 20 runs: from 10 s (10 atoms, 64 k-points) to 18 s (20 atoms, 32 k-points) on 16 vCPUs (AMD EPYC), summing to 4.7 min.", "Our DFT code, r²SCAN DFPT permittivity and Born charges with their ground state (5 atoms, 5×5×5 k-mesh, 7×7×7 k-mesh for the density and further k-points of its own for the field's response): 31 s on 4 vCPUs (AMD EPYC).", "phonopy, phonon spectrum and thermal properties from given force constants (5 atoms): 3 s on 4 vCPUs (AMD EPYC).", "phonopy, phonon density of states from given force constants (5 atoms): 3 s on 4 vCPUs (AMD EPYC).", "phonopy, phonon dispersion from given force constants (5 atoms): 2 s on 4 vCPUs (AMD EPYC).", "Together these used 81 vCPU-minutes."]}}